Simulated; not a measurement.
{"formula": "Cs2Rb2ZnAs2", "space_group": "R-3m", "property": "relaxed structure and formation energy", "method": {"name": "r²SCAN+rVV10", "program": "dft"}, "notes": ["A learned potential took the relaxation's first steps, and DFT finished it. No distortion of lower symmetry was looked for, except any that an order of spins or orbitals brings, so the crystal may be unstable against one.", "The hull is built from a list of measured and predicted phases of these elements, in the same method. Most of those were relaxed by a learned potential and then loosely by DFT, which in a few left the potential's cell as it was.", "The formation energy is relative to bcc Cs, bcc Rb, hcp Zn and grey As.", "Our list of phases has no other structure of this formula, so none was compared."], "caution": "Some of these results are doubtful; see the notes after them.", "structure": {"cell": {"a": 5.998, "c": 28.528}, "sites": [["Cs", "6c", 0, 0, 0.207], ["Rb", "6c", 0, 0, 0.3761], ["Zn", "3a", 0, 0, 0], ["As", "6c", 0, 0, 0.08]], "relaxed_in": "r²SCAN+rVV10", "before_relaxation": {"source": "a calculated one from the Open Quantum Materials Database", "space_group": "R-3m", "cell": {"a": 6.128, "c": 28.921}, "sites": [["Cs", "6c", 0, 0, 0.2085], ["Rb", "6c", 0, 0, 0.3782], ["Zn", "3a", 0, 0, 0], ["As", "6c", 0, 0, 0.0805]]}}, "values": {"formation_energy_eV_per_atom": -0.573, "energy_above_hull_meV_per_atom": 2, "cohesive_energy_eV_per_atom": 2.15, "band_gap_eV": 0.9, "gap_is_direct": false, "least_direct_gap_eV": 1.13, "density_g_per_cm3": 3.65, "volume_Å3_per_atom": 42.32, "magnetic_order": "none", "dimensions_of_bonding": 3, "is_polar": false, "nearest_neighbours_Å": {"Zn–As": 2.28, "Cs–As": 3.62, "Rb–As": 3.62}, "neighbours": {"Cs": "4 As (1 at 3.62 and 3 at 3.71 Å) [CsAs₄ tetrahedron]", "Rb": "3 As at 3.62 Å [RbAs₃, with angles of 112°]", "Zn": "2 As at 2.28 Å (180° apart)", "As": "1 Zn at 2.28 Å, 3 Rb at 3.62 Å and 4 Cs (1 at 3.62 and 3 at 3.71 Å) [AsZnRb₃Cs₄ cube]"}, "shortest_distances_of_other_pairs_Å": {"Rb–Zn": 3.67}, "lowest_mixture_of_other_formulas": [{"formula": "Cs4ZnAs2", "space_group": "R-3m", "share_of_atoms": 0.5, "formation_energy_eV_per_atom": -0.598, "structure_is_by_analogy": true}, {"formula": "Rb4ZnAs2", "space_group": "R-3m", "share_of_atoms": 0.5, "formation_energy_eV_per_atom": -0.553, "structure_is_by_analogy": true}], "energy_above_that_mixture_meV_per_atom": 2}, "notes_on_the_results": {"notes": ["No moments survive from a start with parallel spins.", "The band gap is indirect, from the zone-boundary point k = (0.5, 0, 0.5) to Γ. The least direct gap lies at Γ. Here k is in the reciprocal axes of the conventional cell.", "At its size, the gap in r²SCAN+rVV10 is typically 20 to 40% too narrow, by our tests, and can be under half the real one."], "on_the_method": {"known_error": "On compounds with a large volume per atom in our tests, it missed measured formation enthalpies by 0.06 eV per atom and volumes by 1.7% on average. Its competing phases and elements may have used any of our builds. Put on one zero, their energies agreed within 0.13 meV per atom in nine of ten, but about one magnetic run in fifty ended in another state."}}, "run_times": {"relaxation_and_ground_state": ["The learned potential PET-MAD, first guess at the structure, which DFT may not use (7 atoms): 10 s on 4 vCPUs (AMD EPYC).", "r²SCAN+rVV10 single point, 2 runs (7 atoms): 12 s (32 k-points, spin-polarised) and 15 s (200 k-points) on 4 vCPUs (Intel Xeon).", "r²SCAN+rVV10 relaxation (7 atoms, 64 k-points, 6 steps): 20 s on 4 vCPUs (Intel Xeon).", "r²SCAN+rVV10 relaxation (7 atoms, 196 k-points, 2 steps): 7 s on 16 vCPUs (AMD EPYC).", "r²SCAN+rVV10 single point with band energies, 2 runs (7 atoms, 108 k-points): 12 s (bands at 9 k-points) and 21 s (bands at 49 k-points) on 4 vCPUs (Intel Xeon).", "Together these used 7.9 vCPU-minutes."]}}